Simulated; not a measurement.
{"formula": "Cd4GeSe6", "space_group": "Cc", "property": "refractive index and optical absorption", "method": {"name": "r²SCAN+rVV10 by independent particles, moved to HSE06's gap, without excitons, local fields, phonons or spin–orbit coupling", "program": "dft", "known_error": "In our tests on 54 crystals with direct gaps over 1.2 eV, it missed the refractive index measured below the gap by 3% on average, while Abbe numbers were about a quarter too high, and absorption near the edge was often only half the measured."}, "notes": ["The onsets share the error of HSE06's gap. In our tests on 150 semiconductors to which it gave 1 to 4 eV, HSE06 missed the measured gap by 0.3 eV on average, and was up to about 1 eV too narrow in ionic ones.", "The remaining notes are on the crystal's structure and ground state.", "The gap in r²SCAN+rVV10 is typically 20 to 30% too narrow, by our tests."], "caution": "Some of these results are doubtful; see the notes after them.", "values": {"refractive_index_at_long_wavelengths": 2.6, "electronic_permittivity": 6.74, "refractive_index_at_589_nm": 2.84, "refractive_index_at_589_nm_by_polarisation": {"at 4° from c": 2.82, "along b": 2.83, "nearly perpendicular to the bc plane": 2.87}, "birefringence_at_long_wavelengths": 0.03, "birefringence_at_589_nm": 0.046, "abbe_number": null, "onset_of_direct_absorption_at_1_per_μm_eV": 1.85, "onset_above_band_gap_eV": 0.19, "onset_of_direct_absorption_at_10_per_μm_eV": 3.11, "direct_absorption_at_589_nm_per_μm": 2.5, "efficiency_of_an_ideal_solar_cell_0.5_μm_thick_by_direct_absorption_percent": 23.3}, "structure": {"cell": {"a": 12.893, "b": 7.439, "c": 12.89, "beta": 109.88}, "sites": [["Cd", "4a", 0, 0.0755, 0], ["Cd", "4a", 0.1323, 0.2993, 0.3418], ["Cd", "4a", 0.3142, 0.3891, 0.6925], ["Cd", "4a", 0.3423, 0.1061, 0.0075], ["Ge", "4a", 0.066, 0.2315, 0.7558], ["Se", "4a", 0.1074, 0.4852, 0.6684], ["Se", "4a", 0.1442, 0.2818, 0.9456], ["Se", "4a", 0.1452, 0.0178, 0.2041], ["Se", "4a", 0.3215, 0.2476, 0.5064], ["Se", "4a", 0.3749, 0.2588, 0.2064], ["Se", "4a", 0.4473, 0.2708, 0.8859]], "relaxed_in": "r²SCAN+rVV10", "starting_structure": "a measured one from the Crystallography Open Database"}, "ground_state": {"method": "r²SCAN+rVV10", "program": "dft", "energy_above_hull_meV_per_atom": 1, "magnetic_order": "none"}, "notes_on_the_results": {"notes": ["Every transition is moved up by 0.48 eV, which makes the least direct gap 1.66 eV, as in HSE06. That is also its band gap.", "The transition across r²SCAN+rVV10's least direct gap, at Γ, is weak: its Kane energy 2|p|²/m is 0.68 eV, as a mean over polarisations. The first transition at that point whose mean Kane energy is 1 eV or more lies 0.12 eV higher.", "Some polarisation reaches 1 per μm at 1.80 eV, and at 1.89 eV all of them do, a spread of 0.09 eV. The first polarisation lies at 16° from c and the last perpendicular to the bc plane, 76° apart.", "Up to 9 eV, the mean ε₂, smoothed by 0.1 eV, has peaks of 10 at 4.9 eV and 8.3 at 7.0 eV.", "Light of 589 nm lies above the direct gap, so the index there is the real part of a complex one, which we haven't tested and which can change fast with the wavelength. The mean index rises by 0.1208 from 656 to 486 nm, for an Abbe number of 15.2, which doesn't count, since the crystal absorbs at or near those wavelengths.", "Sunlight (AM1.5G) offers 23.8 mA/cm² above the band gap of 1.66 eV, of which a film 500 nm thick on a mirror, with no reflection at its front, absorbs 18.7. With only the radiative loss of a perfect absorber with that gap, a film's efficiency would be 23.3%.", "Spin–orbit coupling, which is left out, narrows the band gap by 0.06 eV, and may move the onsets by as much."]}, "run_times": {"this_property": ["HSE06 single point with band energies (22 atoms, 30 k-points, bands at 4 k-points): 64 s on 32 vCPUs (AMD EPYC).", "r²SCAN+rVV10 single point with independent-particle optics (22 atoms, 32 k-points, 295 bands, k·p interpolation between the k-points): 57 s on 16 vCPUs (AMD EPYC).", "r²SCAN+rVV10 single point with independent-particle optics (22 atoms, 32 k-points, 1 k-point for the optics, 34 empty bands): 51 s on 16 vCPUs (Intel Xeon).", "Together these used 63 vCPU-minutes."]}}